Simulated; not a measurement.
{"fragment": "cyclo[CH(SiI2)CHCHCHCH]", "formula": "SiC5H5I2", "face": "TaSi₂(10-12)", "about": "Part of a network of reactions for the thermal atomic layer deposition of TaSi2 on itself. The slab was cut from the crystal at rev-vdW-DF2's lattice (a = 4.800, c = 6.586 Å), and is 7.6 Å thick, with its lowest 52% of atoms held and Si outermost. In rev-vdW-DF2 it had the lowest surface energy of 24 endings of 6 low-index faces that aren't polar, each in its smallest cell, at chemical potentials midway between those of the film's equilibria with its two neighbouring solids. In rev-vdW-DF2's tests of this slab with Cl, CO and an adatom, a finer k-mesh than the energies' moved an energy of adsorption by up to 0.009 eV (0.6%), a wider cell (where the site was the same) by 0.01 eV (0.7%), and more held layers by 0.06 eV (3.8%), where the percentages are of those energies' mean size.", "method": "Plane-wave PAW DFT. rev-vdW-DF2 made the structures and vibrations, from starts that learned potentials proposed, and r²SCAN+rVV10, optB88-vdW and RPBE are single points on those structures. optB88-vdW is close kin to rev-vdW-DF2, so their agreement shows little, and RPBE has no dispersion, so it binds large fragments too weakly. A star marks what is adsorbed. Each fragment is alone in its cell on a clean face, where a film that grows is crowded and rough. Energies are electronic, with no zero-point energy unless they say so. The slab is Ta27Si60, with its lowest 45 atoms held, in a cell of 1.53 nm² by 25 Å, with a dipole correction. Its k-mesh is 2×2 shifted for structures and 3×3 shifted for energies, which are extrapolated from a Gaussian smearing of 0.2 eV. Each energy had a search for lower electronic states. rev-vdW-DF2's also tested for a magnet, and the other methods have spin only where it found one. Free molecules and solids were relaxed in rev-vdW-DF2 too, in cells and meshes of their own, and each method has one cutoff for them and the slab. Atoms count as bonded within 1.22 times the sum of their covalent radii plus 0.1 Å, and hollows of different stacking aren't told apart. Wavenumbers are with the slab held still, so by the reduced mass the stretch of a bond to one of its atoms is too low, by up to about half where that atom is much the lighter.", "search": "The learned potential PET-MAD relaxed 112 starts, which were made by docking it at random sites. It then tried 96 changes to the lowest. Another learned potential relaxed 144 more starts. DFT relaxed 6 of the proposed structures.", "known_errors": ["Against 9 binding energies of H, O and small molecules on Ru, Rh and Ir, derived from measurements, the mean absolute error was 0.33 eV (29% of the mean size) in rev-vdW-DF2, 0.49 (43%) in r²SCAN+rVV10, 0.33 (29%) in optB88-vdW and 0.29 (25%) in RPBE. In rev-vdW-DF2, all of them were too strong. RPBE's error is mostly that of NH₃ and two alkanes, which it binds too weakly or not at all. In rev-vdW-DF2, 7 differences between them of over 0.2 eV (0.61 on average) were 25% off, and 100% had the right sign. So rev-vdW-DF2 missed our pass mark (0.2 eV and 25%, with differences under 50% off and 85% right in sign). Trends between faces are barely tested. No measured case had a halogen, a precursor or a large ligand, or was on Mo or a compound.", "A random 75 early fragments were searched again, about three times as hard and from another seed. In rev-vdW-DF2 that found a state over 0.1 eV lower (3% of a mean formation energy) in 6 of them, by at most 0.8 eV. The larger ones among them had had about 50 to 65 starts on PET-MAD, where later ones have 112."], "first_starts_that_became_something_else_on_PET-MAD": {"cyclo[CH(SiI)CHCHCHCH]* + I*": 20, "cyclo[CH(Si)CHCHCHCH]* + 2 I*": 7, "[I][Si]1([I])[CH]2[CH][CH][CH][CH]21*": 4, "[I][Si]1[CH]2[CH][CH][CH][CH]21* + I*": 3, "others": 6}, "formation_energy_eV": {"reaction": "2 HI(g) + SiH4(g) + 5 CH4(g) → cyclo[CH(SiI2)CHCHCHCH]* + 10.5 H2(g)", "rev-vdW-DF2": 2.36, "r²SCAN+rVV10": 3.01, "optB88-vdW": 2.42, "RPBE": 5.21, "range": "2.85 eV, 88% of their mean size (0.65 eV without RPBE)", "signs": "agree"}, "in_rev-vdW-DF2": {"bonded": "Si to 1 Si and 1 Ta; I to 1 Si and 1 Ta; C to 1 Si (×2); C to 1 Ta (×2)", "bonds_to_the_slab_Å": {"Si2–Ta(s)": [2.64], "Si2–Si(s)": [2.86], "I3–Ta(s)": [3.05], "I3–Si(s)": [3.07], "C6–Si(s)": [1.96], "C8–Ta(s)": [2.78], "C10–Ta(s)": [2.77], "C12–Si(s)": [1.94]}, "own_bonds_Å": {"I1–Si2": 2.54, "Si2–I3": 2.68, "Si2–C4": 1.93, "C4–C6": 1.55, "C6–C8": 1.51, "C8–C10": 1.37, "C4–C12": 1.54, "C10–C12": 1.5}, "bader_charge_e": -1.62, "bader_charges_e": {"I1": -0.48, "Si2": 1.06, "I3": -0.39, "C4": -0.6, "C6": -0.56, "C8": -0.14, "C10": -0.14, "C12": -0.6}, "work_function_eV": {"clean": 4.94, "with_it": 4.66}, "d_band_centre_of_the_bonded_atoms_when_clean_eV": 0.61, "largest_move_of_a_slab_atom_Å": 0.21, "structure_Å": "I1 0.00 0.00 3.10; Si2 0.11 -1.88 1.40; I3 2.08 -3.49 2.25; C4 -1.27 -3.04 2.08; H5 -1.31 -2.90 3.18; C6 -1.26 -4.56 1.79; H7 -0.77 -5.15 2.58; C8 -2.72 -4.88 1.59; H9 -3.14 -5.88 1.71; C10 -3.45 -3.75 1.36; H11 -4.53 -3.69 1.29; C12 -2.57 -2.53 1.42; H13 -3.02 -1.67 1.93; Ta(s) 0.31 -1.15 -1.13; Si(s) -2.11 -2.04 -0.39; Ta(s) 1.72 -4.00 -0.73; Si(s) 2.68 -1.54 -0.05; Si(s) -0.62 -5.21 0.05; Ta(s) -2.98 -4.74 -1.18"}, "doubts": ["Some of these results are doubtful; see the notes after them."], "notes_on_the_results": {"doubts": ["In DFT 5 of its 6 starts didn't stay whole, and the lowest of those became cyclo[CH(SiI)CHCHCHCH]* + I*, so this minimum may be a high and short-lived one, whose energy is no guide to how strongly the face binds it."]}, "run_times": ["a search for a fragment's poses with the learned potential PET-MAD (100 atoms): 2,193 s on 16 vCPUs (Intel Xeon).", "relaxations with a learned potential, and not DFT (100 atoms): 32 s on one shared H100.", "rev-vdW-DF2 relaxation of a slab, 7 runs (87 to 100 atoms): 36 to 425 s each on 16 vCPUs (AMD EPYC, Intel Xeon).", "rev-vdW-DF2 single point on a slab, with a search for lower electronic states, 3 runs (87 to 100 atoms): 24 to 1,125 s each on 16 vCPUs (AMD EPYC, Intel Xeon).", "r²SCAN+rVV10 single point on a slab, with a search for lower electronic states, 2 runs (87 to 100 atoms): 135 to 242 s each on 16 vCPUs (AMD EPYC).", "optB88-vdW single point on a slab, with a search for lower electronic states, 2 runs (87 to 100 atoms): 43 to 118 s each on 16 vCPUs (AMD EPYC, Intel Xeon).", "RPBE single point on a slab, with a search for lower electronic states, 2 runs (87 to 100 atoms): 48 to 84 s each on 16 vCPUs (AMD EPYC).", "rev-vdW-DF2 force constants of an adsorbate by finite differences in the DFT code, 3 runs (100 atoms): 630 to 1,211 s each on 16 vCPUs (AMD EPYC, Intel Xeon)."]}